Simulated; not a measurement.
{"formula": "MgCrSi2O6", "space_group": "C2/c", "property": "magnetic ordering temperature, exchange couplings and magnons", "method": {"name": "r²SCAN+U (U = 1 eV on Cr) fit to collinear orders' energies, with a classical Monte Carlo", "program": "The DFT code and UppASD 6.0.2", "known_error": "On oxides and fluorides with a U it was mostly too low, and came within a quarter of the measured ordering temperature for 7 of 9 in our first test but only 1 of 11 in a second, where it gave 0.1 to 2 times the measured one, and it was far too high for a ferromagnetic iodide."}, "notes": ["The couplings are from the energies of collinear orders, with the relaxed crystal held. 16 runs were made, in cells of up to 40 atoms. The k-meshes have 24 to 45 points.", "The magnons are from linear spin-wave theory without anisotropy.", "The Curie–Weiss temperature is much rougher than an ordering temperature, and can have the wrong sign where couplings compete.", "A coupling's neighbours are the number of such pairs that an atom of its first site has, on average.", "With the same couplings, quantum spins S would have mean-field and Curie–Weiss temperatures (S + 1)/S times as large as these classical ones.", "With a U the couplings and magnons may still be too strong. Classical spins order too low, which can hide that in the temperature.", "The remaining notes are on the crystal's structure and ground state.", "In our tests on oxides, the gap in r²SCAN with a U missed measured ones by 0.5 eV on average, and was about as often too wide as too narrow.", "r²SCAN+U can choose the wrong magnetic order, or give one to a crystal that really has none."], "caution": "The crystal's structure or ground state is in some doubt; see the notes after the results.", "values": {"neel_temperature_K": 4.8, "mean_field_temperature_K": 7.7, "curie_weiss_temperature_K": -8.4, "model_keeps_the_order": true, "magnon_bandwidth_meV": 1.2, "fastest_magnon_speed_km_per_s": 0.53, "slowest_magnon_speed_km_per_s": 0.25, "mean_spins_with_what_they_induce_μB": {"Cr": 4.0}, "chief_couplings": [{"pair": "Cr–Cr", "distance_Å": 4.7, "neighbours": 2, "spins": "opposed", "J_meV": -0.39}, {"pair": "Cr–Cr", "distance_Å": 4.94, "neighbours": 2, "spins": "opposed", "J_meV": -0.6}, {"pair": "Cr–Cr", "distance_Å": 5.32, "neighbours": 2, "spins": "parallel", "J_meV": -0.14}, {"pair": "Cr–Cr", "distance_Å": 5.45, "neighbours": 2, "spins": "opposed", "J_meV": 0.02}, {"pair": "Cr–Cr", "distance_Å": 6.35, "neighbours": 2, "spins": "opposed", "J_meV": -0.08}, {"pair": "Cr–Cr", "distance_Å": 6.63, "neighbours": 4, "spins": "parallel", "J_meV": 0.03}, {"pair": "Cr–Cr", "distance_Å": 7.35, "neighbours": 4, "spins": "parallel", "J_meV": 0.01}]}, "structure": {"cell": {"a": 9.803, "b": 8.918, "c": 5.321, "beta": 110.48}, "sites": [["Mg", "4e", 0, 0.0953, 0.25], ["Cr", "4e", 0, 0.7335, 0.25], ["Si", "8f", 0.2041, 0.4109, 0.2281], ["O", "8f", 0.1201, 0.0866, 0.6525], ["O", "8f", 0.125, 0.2513, 0.1462], ["O", "8f", 0.144, 0.5043, 0.9426]], "relaxed_in": "r²SCAN+U (U = 1 eV on Cr)", "starting_structure": "a calculated one from the Alexandria database"}, "ground_state": {"method": "r²SCAN+U", "program": "dft", "energy_above_hull_meV_per_atom": 43, "magnetic_order": "antiferromagnetic"}, "notes_on_the_results": {"notes": ["They are fitted to E = −Σ J e·e over pairs of unit vectors, so a positive J favours parallel spins. There are 7 couplings, out to 7.3 Å, which take in those of longer bonds. The fit misses the energies by 0.00 meV per spin, where those energies span 2.1 meV per spin.", "All of one atom's couplings add up to: Cr +1.99 meV. In such a sum each counts as positive where it favours this order. In the model, parallel spins lie 2.1 meV per spin above this order, with the structure held.", "In the model this order is stable against every small turn, so no spiral, canting or other order lies lower.", "The remaining notes are on the crystal's structure and ground state.", "Another structure of this formula, one from the Materials Project in space group Pbca, lies 5 meV per atom below the crystal.", "The lowest calculated mixture of competing phases rests on the fitted energy of Cr, with which that metal's compounds are usually off by 0.1 eV for each of its atoms, and seldom by over 0.3. Alloys and other metal-rich compounds of Cr are left out in r²SCAN+U, and one of them might lower the mixture."]}, "run_times": {"this_property": ["r²SCAN+U single point, 2 runs (20 atoms, 45 k-points, spin-polarised): 19 to 26 s each on 4 vCPUs (AMD EPYC).", "r²SCAN+U single point, 14 runs (40 atoms, spin-polarised): from 12 s to 31 s (both of those: 24 k-points) on 16 vCPUs, summing to 3.9 min.", "UppASD, classical Heisenberg Monte Carlo temperature scan with the model's ground state and spin waves (2 spins and 18 couplings per cell, supercells of some thousands of spins): 29 s on 16 vCPUs (AMD EPYC).", "Together these used 73 vCPU-minutes."]}}